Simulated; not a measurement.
{"conductor": "CoSi (B20)", "space_group": "P2_13 (198)", "shape": "a free-standing (100) film with both faces ending in Co and Si that, as cut, lies 1.32 Å above the next layer, of Co and Si", "atoms_in_the_bare_cut's_repeat": "Co28Si28", "nominal_thickness_nm_at_r²SCAN's_lattice": 3.07, "series": ["The (100) films of CoSi (B20) with both faces ending in Co and Si that, as cut, lies 1.32 Å above the next layer, of Co and Si", "Conductors' bare films of about 3 nm in thickness"], "about": "The ballistic conductance counts the channels that are open along the current, with the atoms at rest. It's the most that this perfect periodic structure could pass, with ideal contacts, and isn't a resistivity: a real line conducts far less once it's longer than a mean free path, and roughness can scatter its surface's states most.", "method": "Plane-wave PAW DFT in VASP, in r²SCAN, PBEsol and RPBE, at 450 eV, with the datasets Si and Co, about 15 Å of vacuum and no dipole correction. The structure is r²SCAN's, and in PBEsol and RPBE it's scaled evenly to that method's own bulk volume, without being relaxed again. The self-consistent run, which gives the work function, has a Gaussian smearing of 0.06 eV, and k-points that span 60 Å or more. In its fixed potential we took the bands and their slopes at 196 k-points in r²SCAN. Our own script then continued each level linearly across its cell of that mesh, found the chemical potential at 300 K, and averaged the number of open channels over the electrons' energies. The bulk's values are calculated likewise, along the same direction. The nominal thickness is that of a layer that holds the conductor's atoms at the bulk's mean volume for an atom. The excess energy is at 0 K, over as much of the bulk crystal as its atoms make. 1 fΩ m² is 10⁻¹⁵ Ω m², and one quantum is 77.5 µS.", "structure_found_by": "It's a flat cut through the crystal. It keeps r²SCAN's bulk lattice along its plane, in the shortest repeat. PBEsol relaxed all its atoms, both as cut and from a shaken start with no symmetry. The shaken one ended no lower, to within 14 meV, so r²SCAN then relaxed the other. Longer repeats and other packings weren't searched, so it needn't be the lowest form, and a real film might reconstruct or break up. r²SCAN's relaxation has 0.1 eV of smearing, and k-points that span 40 Å or more. With those it also tried a start with parallel moments and one with mixed signs, and larger moments where a start didn't settle. The cell is 0.347 eV lower with moments, so it was relaxed again with them, and the other methods start from those. Each method's final run also started from larger moments, whose state is taken, with no further relaxation, if it's over 3 meV lower. Another magnetic order may be lower still.", "tests": "Our sums gave free electrons' exact conductance within 1% in one, two and three dimensions, but they can miscount at a node or a small gap, usually upwards, unless the mesh there is very fine. Several metals' bulk conductances are within about 1% of those that a second code, our DFT code, gave by another method, and CoSi's and CuAl2's within 3%. A finer mesh moved most tested bulks' by at most about 1%. In seven films, of Cu, Ru, Mo, NiAl, MoP, CoSi and NbAs, a cutoff of 600 eV, 5 Å more vacuum, denser k-points or a finer mesh for the bands moved r²SCAN's conductance by at most 1.1%, its excess energy by 0.4% and its work function by 0.03 eV (0.7%). ", "lab_check": "The conductance hasn't been checked against measurements. The work functions missed our check, on 24 clean faces of ten elements, in films of 1.5 nm or more, against Derry, Kern and Worth's recommended values (as arXiv:1902.07811 quotes them). On average r²SCAN's were 0.28 eV (5.9%) off, PBEsol's 0.20 eV (4.2%) and RPBE's 0.41 eV (8.7%), mostly too low, where our mark was 5%. Their changes between faces were 38 to 43% off, against a mark of 35%, though about 89% had the right sign.", "doubts": ["Some of these results are doubtful; see the notes after them."], "results": {"r²SCAN": {"ballistic_conductance_along": {"[010]": {"in_quanta_of_2e2_over_h_per_nm_of_width": 4.79, "per_area_of_the_cross_section_per_fOhm_m2": 0.121, "the_bulk's_per_fOhm_m2": 0.0657, "over_the_bulk's": 1.84, "quanta_with_the_chemical_potential_shifted_by_eV": {"-0.2": 8.57, "-0.1": 5.33, "+0.1": 4.87, "+0.2": 5.73}, "percent_in_the_up_spin": 40, "conductivity_over_the_bulk's_if_all_states_had_one_lifetime": 1.77}, "[001]": {"in_quanta_of_2e2_over_h_per_nm_of_width": 5.03, "per_area_of_the_cross_section_per_fOhm_m2": 0.127, "the_bulk's_per_fOhm_m2": 0.0657, "over_the_bulk's": 1.93, "quanta_with_the_chemical_potential_shifted_by_eV": {"-0.2": 7.8, "-0.1": 4.71, "+0.1": 5.17, "+0.2": 5.73}, "percent_in_the_up_spin": 33, "conductivity_over_the_bulk's_if_all_states_had_one_lifetime": 1.7}}, "density_of_states_at_the_chemical_potential_per_eV_and_atom_of_the_conductor": 0.236, "the_bulk's_density_of_states": 0.141, "work_function_eV": 4.79, "excess_energy_eV_per_atom": 0.111, "excess_energy_per_nominal_surface_J_m2": 2.6, "moments_in_the_atoms'_spheres_muB": {"least": -0.1, "most": 1.3, "sum": 5.44}}, "PBEsol": {"lengths_scaled_by": 1.0007, "ballistic_conductance_along": {"[010]": {"in_quanta_of_2e2_over_h_per_nm_of_width": 5.62, "per_area_of_the_cross_section_per_fOhm_m2": 0.142, "the_bulk's_per_fOhm_m2": 0.0757, "over_the_bulk's": 1.87, "quanta_with_the_chemical_potential_shifted_by_eV": {"-0.2": 10.2, "-0.1": 7.74, "+0.1": 6.4, "+0.2": 8.54}, "percent_in_the_up_spin": 49, "conductivity_over_the_bulk's_if_all_states_had_one_lifetime": 1.63}, "[001]": {"in_quanta_of_2e2_over_h_per_nm_of_width": 5.35, "per_area_of_the_cross_section_per_fOhm_m2": 0.135, "the_bulk's_per_fOhm_m2": 0.0757, "over_the_bulk's": 1.78, "quanta_with_the_chemical_potential_shifted_by_eV": {"-0.2": 9.98, "-0.1": 6.37, "+0.1": 6.69, "+0.2": 8.32}, "percent_in_the_up_spin": 45, "conductivity_over_the_bulk's_if_all_states_had_one_lifetime": 1.37}}, "density_of_states_at_the_chemical_potential_per_eV_and_atom_of_the_conductor": 0.317, "the_bulk's_density_of_states": 0.159, "work_function_eV": 4.75, "excess_energy_eV_per_atom": 0.129, "excess_energy_per_nominal_surface_J_m2": 3.0, "moments_in_the_atoms'_spheres_muB": {"least": -0.06, "most": 0.21, "sum": 0.34}}, "RPBE": {"lengths_scaled_by": 1.0161, "ballistic_conductance_along": {"[010]": {"in_quanta_of_2e2_over_h_per_nm_of_width": 5.97, "per_area_of_the_cross_section_per_fOhm_m2": 0.148, "the_bulk's_per_fOhm_m2": 0.0754, "over_the_bulk's": 1.97, "quanta_with_the_chemical_potential_shifted_by_eV": {"-0.2": 11.4, "-0.1": 8.07, "+0.1": 5.61, "+0.2": 5.89}, "percent_in_the_up_spin": 67, "conductivity_over_the_bulk's_if_all_states_had_one_lifetime": 1.77}, "[001]": {"in_quanta_of_2e2_over_h_per_nm_of_width": 4.97, "per_area_of_the_cross_section_per_fOhm_m2": 0.123, "the_bulk's_per_fOhm_m2": 0.0754, "over_the_bulk's": 1.64, "quanta_with_the_chemical_potential_shifted_by_eV": {"-0.2": 10.9, "-0.1": 7.55, "+0.1": 5.44, "+0.2": 6.06}, "percent_in_the_up_spin": 67, "conductivity_over_the_bulk's_if_all_states_had_one_lifetime": 1.3}}, "density_of_states_at_the_chemical_potential_per_eV_and_atom_of_the_conductor": 0.297, "the_bulk's_density_of_states": 0.172, "work_function_eV": 4.56, "excess_energy_eV_per_atom": 0.103, "excess_energy_per_nominal_surface_J_m2": 2.33, "moments_in_the_atoms'_spheres_muB": {"least": -0.03, "most": 0.82, "sum": 2.82}}, "PBEsol+SOC": {"no_result": "It's magnetic in PBEsol, and we added spin–orbit coupling only where there are no moments."}}, "agreement_on_the_conductance_per_area": {"[010]": {"range_across_methods_as_percent_of_their_mean": 20, "it_is": "above the bulk's in every method"}, "[001]": {"range_across_methods_as_percent_of_their_mean": 9, "it_is": "above the bulk's in every method"}}, "inside_the_film": {"about": "In r²SCAN. The shares of the conductance along [010] weigh each state by its projections on the atoms' spheres, which favour d orbitals.", "layers": 56, "spacings_of_the_top_layers_in_the_bulk_and_here_A": [[0.047, 0.155], [1.277, 1.196], [0.047, -0.081]], "percent_of_the_conductance_by_layer_from_the_top": [["Si", 1.0], ["Co", 6.5], ["Co", 6.1], ["Si", 0.2], ["Si", 0.3], ["Co", 5.0], ["Co", 4.6], ["Si", 0.2], ["Si", 0.3], ["Co", 5.1], ["Co", 4.0], ["Si", 0.2], ["Si", 0.2], ["Co", 2.9], ["Co", 2.4], ["Si", 0.1], ["Si", 0.1], ["Co", 2.2], ["Co", 1.8], ["Si", 0.1], ["Si", 0.1], ["Co", 1.6], ["Co", 1.6], ["Si", 0.1], ["Si", 0.1], ["Co", 1.6], ["Co", 1.5], ["Si", 0.1], ["Si", 0.1], ["Co", 1.5], ["Co", 1.6], ["Si", 0.1], ["Si", 0.1], ["Co", 1.6], ["Co", 1.6], ["Si", 0.1], ["Si", 0.1], ["Co", 1.8], ["Co", 2.2], ["Si", 0.1], ["Si", 0.1], ["Co", 2.4], ["Co", 2.9], ["Si", 0.2], ["Si", 0.2], ["Co", 4.0], ["Co", 5.1], ["Si", 0.3], ["Si", 0.2], ["Co", 4.6], ["Co", 5.0], ["Si", 0.3], ["Si", 0.2], ["Co", 6.1], ["Co", 6.5], ["Si", 1.0]], "surface_states": {"about": "States with over three quarters of their weight within 5 Å of the outermost atoms. We haven't tested which of them are topological.", "percent_of_the_conductance": 35, "percent_of_the_atoms_that_lie_there": 36}}, "structure_in_r²SCAN": {"repeat_A": [[4.3833, 0.0, 0.0], [0.0, 4.3833, 0.0]], "currents'_directions": {"[010]": [1.0, 0.0, 0.0], "[001]": [0.0, 1.0, 0.0]}, "atoms_A": [["Si", 3.507, 3.793, 7.494], ["Co", 2.954, 1.609, 7.649], ["Co", 0.654, 4.99, 8.845], ["Si", 1.448, 2.854, 8.763], ["Si", 2.876, 5.051, 9.7], ["Co", 3.788, 2.82, 9.809], ["Co", 1.565, 3.727, 11.012], ["Si", 0.707, 1.484, 11.067], ["Si", 3.703, 3.703, 11.909], ["Co", 2.825, 1.561, 11.949], ["Co", 0.647, 5.021, 13.225], ["Si", 1.511, 2.876, 13.284], ["Si", 2.885, 5.065, 14.098], ["Co", 3.75, 2.828, 14.141], ["Co", 1.555, 3.743, 15.42], ["Si", 0.686, 1.504, 15.469], ["Si", 3.699, 3.695, 16.29], ["Co", 2.832, 1.55, 16.332], ["Co", 0.64, 5.02, 17.611], ["Si", 1.507, 2.873, 17.66], ["Si", 2.878, 5.066, 18.479], ["Co", 3.744, 2.828, 18.524], ["Co", 1.552, 3.742, 19.802], ["Si", 0.686, 1.504, 19.849], ["Si", 3.698, 3.696, 20.67], ["Co", 2.831, 1.551, 20.715], ["Co", 0.639, 5.021, 21.993], ["Si", 1.506, 2.875, 22.04], ["Si", 2.877, 5.067, 22.86], ["Co", 3.744, 2.829, 22.907], ["Co", 1.552, 3.743, 24.185], ["Si", 0.685, 1.505, 24.23], ["Si", 3.698, 3.696, 25.051], ["Co", 2.831, 1.55, 25.098], ["Co", 0.639, 5.019, 26.376], ["Si", 1.505, 2.874, 26.421], ["Si", 2.876, 5.065, 27.24], ["Co", 3.743, 2.828, 27.289], ["Co", 1.551, 3.742, 28.568], ["Si", 0.684, 1.503, 28.61], ["Si", 3.697, 3.695, 29.431], ["Co", 2.828, 1.551, 29.48], ["Co", 0.634, 5.02, 30.759], ["Si", 1.499, 2.874, 30.802], ["Si", 2.872, 5.067, 31.616], ["Co", 3.736, 2.83, 31.675], ["Co", 1.559, 3.753, 32.951], ["Si", 0.68, 1.511, 32.991], ["Si", 3.676, 3.676, 33.833], ["Co", 2.819, 1.535, 33.888], ["Co", 0.596, 5.012, 35.091], ["Si", 1.507, 2.859, 35.2], ["Si", 2.936, 5.045, 36.137], ["Co", 3.73, 2.798, 36.055], ["Co", 1.429, 3.8, 37.251], ["Si", 0.876, 1.602, 37.406]], "their_moments_muB": [-0.01, 1.29, 0.62, -0.03, -0.01, 0.41, 0.5, -0.01, -0.01, 0.12, -0.08, 0.0, 0.0, -0.1, 0.01, 0.0, 0.0, 0.02, -0.01, 0.0, 0.0, 0.0, 0.01, 0.0, 0.0, 0.0, 0.0, 0.0, 0.0, 0.0, 0.0, 0.0, 0.0, 0.01, 0.0, 0.0, 0.0, -0.01, 0.02, 0.0, 0.0, 0.01, -0.1, 0.0, 0.0, -0.08, 0.12, -0.01, -0.01, 0.5, 0.41, -0.01, -0.03, 0.62, 1.29, -0.01]}, "notes_on_the_results": {"doubts": ["It has moments in r²SCAN, unlike the bulk in these runs. r²SCAN tends to overestimate a metal's moments, so they may be too large or spurious.", "The methods differ by over half on the largest moment, which is part of their spread.", "In RPBE the conductance changes by over half within 0.1 eV of the chemical potential, so a small error in the levels would move it much."]}, "run_times": ["r²SCAN relaxation of a bulk crystal, in VASP, 2 runs (8 atoms): 38 to 70 s each on 16 vCPUs (AMD EPYC).", "r²SCAN bands of a bulk crystal, in VASP (8 atoms): 986 s on 32 vCPUs (Intel Xeon).", "PBEsol relaxation of a bulk crystal, in VASP, 2 runs (8 atoms): 15 to 37 s each on 16 vCPUs (AMD EPYC).", "PBEsol bands of a bulk crystal, in VASP (8 atoms): 560 s on 32 vCPUs (AMD EPYC).", "RPBE relaxation of a bulk crystal, in VASP, 2 runs (8 atoms): 25 to 71 s each on 16 vCPUs (AMD EPYC).", "RPBE bands of a bulk crystal, in VASP (8 atoms): 476 s on 32 vCPUs (Intel Xeon).", "PBEsol bands with spin–orbit coupling of a bulk crystal, in VASP (8 atoms): 2,521 s on 32 vCPUs (AMD EPYC).", "PBEsol relaxation of a film, in VASP, 2 runs (56 atoms): 2,589 to 3,856 s each on 32 vCPUs (AMD EPYC, Intel Xeon).", "r²SCAN relaxation of a film, in VASP, 2 runs (56 atoms): 4,063 to 10,794 s each on 32 vCPUs (AMD EPYC).", "r²SCAN single point of a film, in VASP, 4 runs (56 atoms): 14,038 to 25,647 s each on 32 vCPUs (AMD EPYC, Intel Xeon).", "r²SCAN relaxation of a film, in VASP, which ended unfinished (56 atoms): 31,505 s on 32 vCPUs (AMD EPYC).", "r²SCAN bands of a film, in VASP (56 atoms): 36,621 s on 32 vCPUs (Intel Xeon).", "r²SCAN single point of a bulk crystal, in VASP (8 atoms): 175 s on 16 vCPUs (AMD EPYC).", "PBEsol bands of a film, in VASP (56 atoms): 20,758 s on 32 vCPUs (AMD EPYC).", "PBEsol single point of a film, in VASP (56 atoms): 8,291 s on 32 vCPUs (AMD EPYC).", "PBEsol single point of a bulk crystal, in VASP (8 atoms): 135 s on 16 vCPUs (Intel Xeon).", "RPBE bands of a film, in VASP (56 atoms): 12,203 s on 32 vCPUs (Intel Xeon).", "RPBE single point of a film, in VASP (56 atoms): 7,665 s on 32 vCPUs (AMD EPYC).", "RPBE single point of a bulk crystal, in VASP (8 atoms): 84 s on 16 vCPUs (AMD EPYC)."]}